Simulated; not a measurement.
{"formula": "Cr2S3", "space_group": "P2_1/m", "property": "magnetic ground state among collinear orders", "method": {"name": "r²SCAN", "program": "dft", "known_error": "On insulators without a U in our tests, it told rightly whether a magnet has a net moment or is an antiferromagnet in 124 of 135, missed measured ordered moments by 0.4 μB on average, and gave an order to 9 of 22 that really have none. Its competing phases and elements may have used any of our builds. Put on one zero, their energies agreed within 0.13 meV per atom in nine of ten, but about one magnetic run in fifty ended in another state."}, "notes": ["The moments are spins alone, and a site's is that within a sphere whose radius is about 0.4 of its atom's shortest bond.", "A label such as Cr1 counts that element's sites, in the structure's order."], "caution": "Some of these results are doubtful; see the notes after them.", "values": {"magnetic_order": "antiferromagnetic", "kind_of_order_is_decided_in_this_method": true, "net_moment_μB_per_formula_unit": 0.0, "site_moments_μB": {"Cr1": [2.71, -2.71], "Cr2": [2.62, -2.62], "S2": [0.12, -0.12], "S3": [0.03, -0.03]}, "list_of_orders": [{"order": "spins opposed in all of the Cr1–Cr2 pairs at 3.08 Å, none of the Cr2–Cr2 pairs at 3.38 Å, all at 3.64 Å, all of the Cr1–Cr2 pairs at 4.42 Å and all at 4.62 Å", "energy_meV_per_magnetic_atom": -8.8}, {"order": "spins opposed in all of the Cr1–Cr2 pairs at 3.08 Å, none of the Cr2–Cr2 pairs at 3.38 Å, none at 3.64 Å, all of the Cr1–Cr2 pairs at 4.42 Å and all at 4.62 Å", "energy_meV_per_magnetic_atom": -4.1}, {"order": "the ground state's order (spins opposed in all of the Cr1–Cr2 pairs at 3.08 Å, all of the Cr2–Cr2 pairs at 3.38 Å, none at 3.64 Å, none of the Cr1–Cr2 pairs at 4.42 Å and all at 4.62 Å)", "energy_meV_per_magnetic_atom": -3.3}, {"order": "parallel spins", "energy_meV_per_magnetic_atom": 0}]}, "structure": {"cell": {"a": 6.011, "b": 3.449, "c": 8.68, "beta": 102.9}, "sites": [["Cr", "2e", 0.1369, 0.25, 0.1595], ["Cr", "2e", 0.2728, 0.25, 0.5109], ["S", "2e", 0.5232, 0.25, 0.334], ["S", "2e", 0.7715, 0.25, 0.9963], ["S", "2e", 0.962, 0.25, 0.652]], "relaxed_in": "r²SCAN", "starting_structure": "a calculated one from the Alexandria database"}, "ground_state": {"method": "r²SCAN", "program": "dft", "energy_above_hull_meV_per_atom": 13}, "notes_on_the_results": {"notes": ["By their coarse meshes of k-points, the list's energies can be several meV off.", "The crystal lies 13 meV per atom above another structure of this formula, a measured one (COD 9007441) in space group R-3.", "Spins are opposed in all of the Cr1–Cr2 pairs at 2.98 Å and in all of the Cr2–Cr2 pairs at 3.27 Å. The spins form (1 0 −2) layers 1.7 to 2.2 Å apart, two up and two down.", "This is the lowest state found from 27 collinear starts. The list's distances and energies, per Cr, are from rougher runs with fewer k-points, on the structure relaxed from parallel spins. With the two compared states relaxed and with the full k-points, this state lies 18.4 meV per Cr below parallel spins. The order that is lowest in the list ends 1.7 meV per Cr above this one. The list leaves out further states, from −2.7 up.", "This order ends lower than in the list, after a relaxation that strains the crystal by up to 1.2% and shifts atoms by up to 0.08 Å.", "Without a U, the gap in r²SCAN of a compound with moments on an open d shell can be several times too narrow."]}}